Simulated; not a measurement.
{"formula": "Pd2PtZn4", "space_group": "Cmmm", "property": "electric field gradients and quadrupole couplings", "method": {"name": "r²SCAN", "program": "our DFT code", "known_error": "These runs use's own PAW data, which differ from the ground state's."}, "notes": ["The gradients are for atoms at rest. Vzz is the tensor's principal value of largest size. A coupling is the size of eQVzz/h, for the isotope's tabulated quadrupole moment Q (Stone, IAEA, INDC(NDS)-0833, 2021). A site's number counts its element's sites in the structure's order.", "Spin–orbit coupling is left out, which can move the gradients at and beside Pt. In our tests it moved some heavy elements' by next to nothing, and Bi's in Bi₂Se₃ by over half.", "We haven't compared a gradient at Pt with measurement, so the known error doesn't cover it."], "caution": "Some of these results are doubtful; see the notes after them.", "structure": {"cell": {"a": 5.877, "b": 8.532, "c": 4.267}, "sites": [["Pd", "4i", 0, 0.2622, 0], ["Pt", "2c", 0.5, 0, 0.5], ["Zn", "4f", 0.25, 0.25, 0.5], ["Zn", "4g", 0.2243, 0, 0]], "relaxed_in": "r²SCAN", "starting_structure": "a calculated one from the Alexandria database"}, "values": {"sites": {"Pd": {"Vzz_1e21_V_per_m2": -2.44, "asymmetry": 0.63, "isotope": "105Pd", "quadrupole_coupling_size_MHz": 38.9, "highest_NQR_line_MHz": 11.0}, "Pt": {"Vzz_1e21_V_per_m2": 21.8, "asymmetry": 0.47, "Vzz_axis": "along a"}, "Zn1": {"Vzz_1e21_V_per_m2": 8.41, "asymmetry": 0.23, "isotope": "67Zn", "quadrupole_coupling_size_MHz": 24.8, "highest_NQR_line_MHz": 7.36}, "Zn2": {"Vzz_1e21_V_per_m2": 4.63, "asymmetry": 0.42, "isotope": "67Zn", "quadrupole_coupling_size_MHz": 13.7, "highest_NQR_line_MHz": 3.97}}}, "ground_state": {"method": "r²SCAN", "program": "our DFT code", "energy_above_hull_meV_per_atom": 55, "magnetic_order": "none"}, "notes_on_the_results": {"notes": ["By Löwdin's projections in our DFT code, Pt's d orbitals hold 9.42 electrons, and dxy + dx²−y² − (dxz + dyz)/2 − dz² is −0.07, with z along the axis of Vzz. These counts move charge from anions to cations, so they compare only between sites with like neighbours, and to about 0.03 electron. A positive imbalance makes Vzz more positive, but uneven p orbitals, which aren't counted, often outweigh it.", "The gradient at Pd and Pt is what is left of large parts that cancel. In our repeats of gradients over 0.3 × 10²¹ V/m² that passed our other checks, our DFT code's and VASP's sizes differed by over a quarter at 3 of 36 sites of Pd.", "At Pd, Zn1 and Zn2, a coarser mesh of k-points may change the gradient by up to a quarter, or by 0.04 × 10²¹ V/m² where it is small."]}, "run_times": {"this_property": ["Our DFT code, r²SCAN single point with electric field gradients (7 atoms, 3,920 k-points): 1.8 min on 4 vCPUs (Intel Xeon).", "Our DFT code, r²SCAN single point with electric field gradients on a coarser k-mesh as a check (7 atoms, 1,728 k-points): 54 s on 4 vCPUs (Intel Xeon).", "Our DFT code, r²SCAN single point (7 atoms, 768 k-points): 29 s on 4 vCPUs (AMD EPYC).", "Together these used 13 vCPU-minutes."]}}